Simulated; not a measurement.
{"formula": "YOF", "space_group": "P4/nmm", "property": "refractive index and optical absorption", "method": {"name": "r²SCAN by independent particles, moved to HSE06's gap, without excitons, local fields, phonons or spin–orbit coupling", "program": "dft", "known_error": "In our tests on 54 crystals with direct gaps over 1.2 eV, it missed the refractive index measured below the gap by 3% on average, while Abbe numbers were about a quarter too high, and absorption near the edge was often only half the measured."}, "notes": ["The onsets share the error of HSE06's gap. In our tests on 19 crystals other than halides to which it gave over 6 eV, HSE06 missed the measured gap, mostly an edge of absorption, by 0.65 eV on average, and was usually too narrow.", "The remaining notes are on the crystal's structure and ground state.", "A real form can lie above another if it is made at high pressure or temperature. DFT can also misrank two forms, as r²SCAN puts rutile above anatase, and hcp Co above bcc.", "The gap in r²SCAN is typically 20 to 30% too narrow, by our tests."], "structure": {"origin_choice": 2, "cell": {"a": 3.833, "c": 5.45}, "sites": [["Y", "2c", 0.25, 0.25, 0.2113], ["O", "2a", 0.75, 0.25, 0], ["F", "2b", 0.75, 0.25, 0.5]], "relaxed_in": "r²SCAN", "starting_structure": "a calculated one from the Materials Project"}, "values": {"refractive_index_at_long_wavelengths": 1.76, "electronic_permittivity": 3.11, "refractive_index_at_589_nm": 1.78, "refractive_index_at_589_nm_by_polarisation": {"across c": 1.81, "along c": 1.74}, "birefringence_at_long_wavelengths": 0.062, "birefringence_at_589_nm": 0.067, "abbe_number": 58, "onset_of_direct_absorption_at_1_per_μm_eV": 6.9, "onset_above_band_gap_eV": 0.26, "onset_of_direct_absorption_at_10_per_μm_eV": 7.4, "direct_absorption_at_589_nm_per_μm": 0, "efficiency_of_an_ideal_solar_cell_0.5_μm_thick_by_direct_absorption_percent": 0.0}, "measured": ["Measured: refractive index 1.728 (tetragonal, at 589 nm, middle principal value).", "Measured: refractive index 1.682 (tetragonal, at 589 nm, least principal value)."], "ground_state": {"method": "r²SCAN", "program": "dft", "energy_above_hull_meV_per_atom": 17, "magnetic_order": "none"}, "notes_on_the_results": {"notes": ["Every transition is moved up by 1.05 eV, which makes the least direct gap 6.89 eV, as in HSE06. The band gap in HSE06 is 6.64 eV, and without phonons nothing is absorbed between the two.", "The transition across r²SCAN's least direct gap, at Γ, is allowed: its Kane energy 2|p|²/m is 3.47 eV, as a mean over polarisations (5.2 across c and 0.00 along c). That is summed over the 2 transitions within about 0.03 eV of the lowest.", "Some polarisation reaches 1 per μm at 6.89 eV, and at 7.54 eV all of them do, a spread of 0.65 eV. By axis, it is first reached at 6.89 eV across c and 7.54 eV along c.", "Up to 14 eV, the mean ε₂, smoothed, has peaks of 2.4 at 7.9 eV, 6.2 at 9.6 eV and 6.1 at 11.4 eV.", "The remaining notes are on the crystal's structure and ground state.", "The crystal lies 17 meV per atom above another structure of this formula, a measured one (COD 2106385) in space group R-3m."]}, "run_times": {"this_property": ["HSE06 single point with band energies (6 atoms, 64 k-points, bands at 4 k-points): 8 s on 16 vCPUs (AMD EPYC).", "r²SCAN single point with independent-particle optics, 2 runs (6 atoms, 192 k-points): 5 s (1 k-point for the optics, 23 empty bands) and 43 s (30 empty bands) on 4 vCPUs (AMD EPYC).", "Together these used 5.3 vCPU-minutes."]}}